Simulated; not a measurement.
{"formula": "Rb4Ag2BiSb", "space_group": "Amm2", "property": "Mössbauer parameters", "of": {"nucleus": "121Sb"}, "method": {"name": "r²SCAN+rVV10", "program": "dft", "known_error": "In our tests its isomer shifts missed 16 measured ones by 0.5 mm/s on average, and its quadrupole couplings missed 83 measured ones of various elements, three of them Sb's, by 10% in the median."}, "notes": ["The parameters are for atoms at rest. Velocities are for the γ ray of 37.13 keV. The coupling is eQVzz, for the ground level's tabulated quadrupole moment Q of −543 mb (Stone, IAEA, INDC(NDS)-0833, 2021).", "The isomer shift is against InSb, from the density at the nucleus by a straight line that is fitted to the measured shifts of 16 sites. In our tests that line put InSb itself at +0.47 mm/s, and not at zero. How well it ranks similar crystals hasn't been tested.", "Spin–orbit coupling is left out, which can move the gradients at and beside Bi and Sb. In our tests it moved some heavy elements' by next to nothing, and Bi's in Bi₂Se₃ by over half.", "Where the asymmetry is near 1, the signs and Vzz's axis say little.", "The remaining notes are on the crystal's structure and ground state.", "The gap in r²SCAN+rVV10 is typically 20 to 30% too narrow, by our tests.", "With spin–orbit coupling a gap in r²SCAN+rVV10 is usually too narrow, so it needn't be nearer the real one than the gap without."], "structure": {"cell": {"a": 6.504, "b": 10.967, "c": 8.444}, "sites": [["Rb", "4d", 0, 0.1683, 0], ["Rb", "4e", 0.5, 0.1722, 0.304], ["Ag", "4c", 0.2562, 0, 0.6583], ["Bi", "2a", 0, 0, 0.3964], ["Sb", "2b", 0.5, 0, 0.9164]], "relaxed_in": "r²SCAN+rVV10", "starting_structure": "a calculated one from the Open Quantum Materials Database"}, "values": {"sites": {"Sb": {"isomer_shift_mm_per_s": 1.02, "quadrupole_coupling_mm_per_s": 4.21, "Vzz_1e21_V_per_m2": -9.6, "asymmetry": 0.81, "Vzz_axis": "along b"}}}, "ground_state": {"method": "r²SCAN+rVV10", "program": "dft", "energy_above_hull_meV_per_atom": 0, "magnetic_order": "none"}, "notes_on_the_results": {"notes": ["By Löwdin's projections, Sb's valence shell holds 1.75 s and 4.54 p electrons, of which the p orbital along the axis of Vzz holds 1.63 electrons, and the two across it 1.46 each on average. These counts move charge from anions to cations, so they compare only between sites with like neighbours, and to about 0.03 electron. In our tests an imbalance of under 0.2 electron followed the gradient poorly. In a few test crystals an s electron was worth about −19 mm/s of shift, and a p electron +1."]}, "run_times": {"this_property": ["r²SCAN+rVV10 single point with electric field gradients (8 atoms, 144 k-points): 39 s on 4 vCPUs (Intel Xeon).", "r²SCAN+rVV10 single point (8 atoms, 144 k-points): 46 s on 4 vCPUs (Intel Xeon).", "Together these used 5.7 vCPU-minutes."]}}